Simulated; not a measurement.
{"formula": "Sr3Mg4Pt4", "space_group": "Immm", "property": "optical response and colour of a metal", "method": {"name": "r²SCAN", "program": "dft", "known_error": "In our tests on 21 metals, its reflectance near 633 nm missed the measured one by 4 percentage points in the median, but by 19 to 28 in copper, TiN and AuAl₂, and in an earlier test by 38 in VN."}, "notes": ["The spectrum is that of independent particles, without local fields or spin–orbit coupling. The free electrons' damping isn't calculated, but taken as 0.1 eV. The transitions between bands are smeared by 0.1 eV, and their lifetimes, which would smooth peaks and dips, are left out.", "A reflectance is a flat surface's at normal incidence, and the colour is that of its mirror reflection in daylight. They and ε are means over polarisations. The film is free-standing and has that mean ε, and the sunlight is AM1.5G. The sphere is far smaller than the wavelength, and a value for a range is a mean over photon energy. The dip is the lowest clear local minimum from 390 to 750 nm, and its place is only rough.", "The lowest plasmon is taken as the first energy at which ε₁ rises through zero with an ε₂ under 2, or under 5 if that zero is sharp. The strongest peak of energy loss can lie far higher."], "structure": {"cell": {"a": 4.39, "b": 7.779, "c": 14.699}, "sites": [["Sr", "2a", 0, 0, 0], ["Sr", "4j", 0.5, 0, 0.3816], ["Mg", "8l", 0, 0.3061, 0.3254], ["Pt", "4h", 0, 0.1802, 0.5], ["Pt", "4i", 0, 0, 0.2223]], "relaxed_in": "r²SCAN", "starting_structure": "a calculated one from the Alexandria database"}, "values": {"unscreened_plasma_energy_of_free_electrons_eV": 3.6, "least_unscreened_plasma_energy_over_polarisations_eV": 2.64, "polarisation_of_plasmon_and_onset": "along b", "lowest_plasmon_eV": 6.51, "interband_onset_eV": null, "reflectance_percent": {"450 nm": 45, "550 nm": 52, "633 nm": 58, "650 nm": 59}, "permittivity_at_633_nm": {"ε1": -5.7, "ε2": 15}, "dip_in_reflectance": {"wavelength_nm": 470, "reflectance_percent": 44}, "interband_ε2": {"0.5 eV": 57, "0.75 eV": 38, "1 eV": 24, "1.25 eV": 26, "1.5 eV": 23, "2 eV": 14, "3 eV": 9.9, "5 eV": 3.5}, "plasmonic_quality_−ε1/ε2_at_633_nm": 0.39, "colour_CIELAB": {"L*": 78, "a*": 4, "b*": 7, "C*": 9}, "sunlight_absorbed_by_an_opaque_piece_percent": 42, "daylight_through_a_10_nm_film_percent": 36, "width_of_hyperbolic_range_eV": 0.0, "absorption_of_a_small_sphere_in_water_um2_per_um3": {"400 to 700 nm": 23, "700 to 1350 nm": 5.9}, "mean_interband_ε2_from_800_to_2500_nm": 31}, "ground_state": {"method": "r²SCAN", "program": "dft", "energy_above_hull_meV_per_atom": 35, "magnetic_order": "none"}, "notes_on_the_results": {"notes": ["The free electrons' plasma energy is 3.60 eV (3.5 along a, 4.5 along b and 2.6 along c). The plasmon is given for light polarised along b, where the crystal conducts best. With the transitions between bands, the lowest plasmon lies at 6.51 eV, where that polarisation's ε₁ rises through zero and ε₂, with the free electrons' part, is 1.7. By axis, the lowest plasmons are: none under 8 eV (a zero at 1.05 eV is too damped) along a, 6.51 eV along b and 7.53 eV (a zero at 0.39 eV is too damped) along c.", "For light polarised along b, the ε₂ of the transitions between bands is already over 1 at 0.3 eV, the lowest energy that is looked at, so no onset is given. A clear window, in which it stays under 1 just above the plasmon, is looked for only where the plasmon lies under 5 eV.", "At 633 nm, depending on the polarisation, it reflects 57% along a, 61% along b and 57% along c, a contrast of 5 points by the unrounded values.", "The absorption of a small sphere of it in water has no strong, clear peak between 0.5 and 5 eV, but rises to 149 μm² per μm³ by 5 eV. The sphere's plasmon needs ε₁ near −3.5 and a small ε₂.", "From 6.78 eV to 8 eV, the highest that is looked at, ε₁ is negative for one polarisation and positive for another, and that is the widest of several such stretches. But to count as hyperbolic it has to be larger in size than ε₂ in both, and no such range is 0.05 eV wide. Within that stretch it comes nearest at 7.50 eV, where ε is −0.29 + 2.0i along a, 0.24 + 1.7i along b and −0.05 + 2.0i along c."]}, "run_times": {"this_property": ["r²SCAN single point with independent-particle optics (11 atoms, 240 k-points, 60-point k-mesh for the optics, 179 bands, k·p interpolation between the k-points): 1.9 min on 4 vCPUs (AMD EPYC)."]}}